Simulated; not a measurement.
{"formula": "CaInSb", "space_group": "I4/mmm", "property": "optical response and colour of a metal", "method": {"name": "r²SCAN+rVV10", "program": "dft", "known_error": "In our tests on 21 metals, its reflectance near 633 nm missed the measured one by 4 percentage points in the median, but by 19 to 28 in copper, TiN and AuAl₂, and in an earlier test by 38 in VN."}, "notes": ["The spectrum is that of independent particles, without local fields or spin–orbit coupling. The free electrons' damping isn't calculated, but taken as 0.1 eV. The transitions between bands are smeared by 0.1 eV, and their lifetimes, which would smooth peaks and dips, are left out.", "A reflectance is a flat surface's at normal incidence, and the colour is that of its mirror reflection in daylight. They and ε are means over polarisations. The film is free-standing and has that mean ε, and the sunlight is AM1.5G. The sphere is far smaller than the wavelength, and a value for a range is a mean over photon energy. The dip is the lowest clear local minimum from 390 to 750 nm, and its place is only rough.", "The lowest plasmon is taken as the first energy at which ε₁ rises through zero with an ε₂ under 2, or under 5 if that zero is sharp. The strongest peak of energy loss can lie far higher. Over 8 eV ε₁ often grazes zero, so the plasmon can be many eV wide, and another zero could have counted. Its energy hasn't been tested against measurement."], "caution": "The crystal's structure or ground state is in some doubt; see the notes after the results.", "structure": {"cell": {"a": 4.537, "c": 16.533}, "sites": [["Ca", "4e", 0, 0, 0.1618], ["In", "4c", 0, 0.5, 0], ["Sb", "4e", 0, 0, 0.3539]], "relaxed_in": "r²SCAN+rVV10", "starting_structure": "a calculated one from the Alexandria database"}, "values": {"unscreened_plasma_energy_of_free_electrons_eV": 3.6, "least_unscreened_plasma_energy_over_polarisations_eV": 2.94, "polarisation_of_plasmon_and_onset": "across c", "lowest_plasmon_eV": 12.47, "interband_onset_eV": null, "reflectance_percent": {"450 nm": 55, "550 nm": 56, "633 nm": 64, "650 nm": 64}, "permittivity_at_633_nm": {"ε1": -7.7, "ε2": 25}, "dip_in_reflectance": {"wavelength_nm": 510, "reflectance_percent": 51}, "interband_ε2": {"0.5 eV": 25, "0.75 eV": 18, "1 eV": 40, "1.25 eV": 26, "1.5 eV": 31, "2 eV": 23, "3 eV": 12, "5 eV": 5.6}, "plasmonic_quality_−ε1/ε2_at_633_nm": 0.31, "colour_CIELAB": {"L*": 80, "a*": 7, "b*": 3, "C*": 8}, "sunlight_absorbed_by_an_opaque_piece_percent": 42, "daylight_through_a_10_nm_film_percent": 26, "width_of_hyperbolic_range_eV": 0.0, "absorption_of_a_small_sphere_in_water_um2_per_um3": {"400 to 700 nm": 17, "700 to 1350 nm": 4.3}, "mean_interband_ε2_from_800_to_2500_nm": 28}, "ground_state": {"method": "r²SCAN+rVV10", "program": "dft", "energy_above_hull_meV_per_atom": 112, "magnetic_order": "none"}, "notes_on_the_results": {"notes": ["The free electrons' plasma energy is 3.60 eV (3.9 across c and 2.9 along c). The plasmon is given for light polarised across c, where the crystal conducts best. That polarisation's ε₁ first rises through zero at 0.73 eV, but with an ε₂ of 24 that is too damped to count as a plasmon. The lowest zero that is sharp, or has little loss, is the plasmon at 12.47 eV.", "Up to 8 eV, the mean ε₂ of the transitions between bands has a local peak of 40 at 1.0 eV. For light polarised across c, the ε₂ of the transitions between bands is already over 1 at 0.3 eV, the lowest energy that is looked at, so no onset is given. A clear window, in which it stays under 1 just above the plasmon, is looked for only where the plasmon lies under 5 eV.", "At 633 nm, depending on the polarisation, it reflects 66% across c and 62% along c, a contrast of 4 points.", "The absorption of a small sphere of it in water has no strong, clear peak between 0.5 and 5 eV, but rises to 95 μm² per μm³ by 5 eV. The sphere's plasmon needs ε₁ near −3.5 and a small ε₂.", "From 1.51 eV to 1.91 eV, ε₁ is negative for one polarisation and positive for another, and that is the widest of several such stretches. But to count as hyperbolic it has to be larger in size than ε₂ in both, and no such range is 0.05 eV wide. Within that stretch it comes nearest at 1.79 eV, where ε is −4.5 + 28i across c and 5.2 + 34i along c.", "The remaining notes are on the crystal's structure and ground state.", "The crystal lies 112 meV per atom above another structure of this formula, one from Alexandria in space group Cmcm."]}, "run_times": {"this_property": ["r²SCAN+rVV10 single point with independent-particle optics (6 atoms, 400 k-points, 200-point k-mesh for the optics, 96 bands, k·p interpolation between the k-points): 58 s on 4 vCPUs (Intel Xeon)."]}}